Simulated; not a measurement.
{"formula": "EuGa4", "space_group": "I4/mmm", "property": "optical response and colour of a metal", "method": {"name": "r²SCAN", "program": "dft", "known_error": "In our tests on 21 metals, its reflectance near 633 nm missed the measured one by 4 percentage points in the median, but by 19 to 28 in copper, TiN and AuAl₂, and in an earlier test by 38 in VN."}, "notes": ["The spectrum is that of independent particles, without local fields or spin–orbit coupling. The free electrons' damping isn't calculated, but taken as 0.1 eV. The transitions between bands are smeared by 0.1 eV, and their lifetimes, which would smooth peaks and dips, are left out.", "A reflectance is a flat surface's at normal incidence, and the colour is that of its mirror reflection in daylight. They and ε are means over polarisations. The film is free-standing and has that mean ε, and the sunlight is AM1.5G. The sphere is far smaller than the wavelength, and a value for a range is a mean over photon energy. The dip is the lowest clear local minimum from 390 to 750 nm, and its place is only rough.", "These are the figures of the magnetic order that is given, and can change much with that order. The plasma energy and colour can be far off if the moments are false. r²SCAN misplaces the f levels of Eu, so the transitions from or to them are unreliable.", "The lowest plasmon is taken as the first energy at which ε₁ rises through zero with an ε₂ under 2, or under 5 if that zero is sharp. The strongest peak of energy loss can lie far higher. Over 8 eV ε₁ often grazes zero, so the plasmon can be many eV wide, and another zero could have counted. Its energy hasn't been tested against measurement.", "The remaining notes are on the crystal's structure and ground state.", "r²SCAN puts Eu's filled 4f levels too high, which narrows the gap of a compound of divalent Eu or closes it, and its volume can be 5% too small.", "r²SCAN can choose the wrong magnetic order in a metal."], "caution": "The crystal's structure or ground state is in some doubt; see the notes after the results.", "structure": {"cell": {"a": 4.377, "c": 10.53}, "sites": [["Eu", "2a", 0, 0, 0], ["Ga", "4d", 0, 0.5, 0.25], ["Ga", "4e", 0, 0, 0.383]], "relaxed_in": "r²SCAN", "starting_structure": "a measured one from the Crystallography Open Database"}, "values": {"unscreened_plasma_energy_of_free_electrons_eV": 4.45, "least_unscreened_plasma_energy_over_polarisations_eV": 2.89, "polarisation_of_plasmon_and_onset": "across c", "lowest_plasmon_eV": 13.63, "interband_onset_eV": null, "reflectance_percent": {"450 nm": 61, "550 nm": 58, "633 nm": 57, "650 nm": 57}, "permittivity_at_633_nm": {"ε1": 3.1, "ε2": 27}, "dip_in_reflectance": {"wavelength_nm": 650, "reflectance_percent": 57}, "interband_ε2": {"0.5 eV": 57, "0.75 eV": 51, "1 eV": 34, "1.25 eV": 25, "1.5 eV": 25, "2 eV": 26, "3 eV": 23, "5 eV": 6.4}, "colour_CIELAB": {"L*": 81, "a*": 0, "b*": -3, "C*": 3}, "sunlight_absorbed_by_an_opaque_piece_percent": 38, "daylight_through_a_10_nm_film_percent": 16, "width_of_hyperbolic_range_eV": 0.0, "absorption_of_a_small_sphere_in_water_um2_per_um3": {"400 to 700 nm": 10, "700 to 1350 nm": 4.4}, "mean_interband_ε2_from_800_to_2500_nm": 36}, "ground_state": {"method": "r²SCAN", "program": "dft", "energy_above_hull_meV_per_atom": 0, "magnetic_order": "ferromagnetic", "kind_of_order_is_decided_in_this_method": false}, "notes_on_the_results": {"notes": ["The free electrons' plasma energy is 4.45 eV (5.0 across c and 2.9 along c). The plasmon is given for light polarised across c, where the crystal conducts best. That polarisation's ε₁ first rises through zero at 1.99 eV, but with an ε₂ of 24 that is too damped to count as a plasmon. The lowest zero that is sharp, or has little loss, is the plasmon at 13.63 eV.", "For light polarised across c, the ε₂ of the transitions between bands is already over 1 at 0.3 eV, the lowest energy that is looked at, so no onset is given. A clear window, in which it stays under 1 just above the plasmon, is looked for only where the plasmon lies under 5 eV.", "At 633 nm, by axis, ε is −0.11 + 24i across c and 9.5 + 31i along c.", "The absorption of a small sphere of it in water has no strong, clear peak between 0.5 and 5 eV, but rises to 65 μm² per μm³ by 5 eV. The sphere's plasmon needs ε₁ near −3.5 and a small ε₂.", "From 0.52 eV to 1.98 eV, ε₁ is negative for one polarisation and positive for another, and that is the widest of several such stretches. But to count as hyperbolic it has to be larger in size than ε₂ in both, and no such range is 0.05 eV wide. Within that stretch it comes nearest at 1.20 eV, where ε is −16 + 30i across c and 12 + 22i along c.", "The remaining notes are on the crystal's structure and ground state.", "Learned potentials relaxed some other structures of this formula and put them higher, and DFT didn't calculate them, so one may still be lower.", "The magnetic order is undecided, since the lowest states are too close to rank with confidence."]}, "run_times": {"this_property": ["r²SCAN single point with independent-particle optics (5 atoms, 864 k-points, 42 empty bands, spin-polarised): 13 min on 4 vCPUs (AMD EPYC)."]}}